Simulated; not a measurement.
{"property": "binding of a point defect to a dislocation", "host": "Si", "host_structure": "diamond-cubic", "dislocation": "30° Shockley partial", "burgers_vector": "1/6⟨112⟩, 2.22 Å long", "line": "⟨110⟩", "glide_plane": "{111}", "form": "glide set, with its core atoms paired along the line", "defect": "Te in place of Si", "series": ["Substitutes for Si, and its vacancy, at the 30° Shockley partial in Si, by defect", "Te in place of Si at the dislocations of Si, by dislocation", "Substitutional Te at the 30° Shockley partial in diamond-cubic elements, by host"], "definition": "The defect's energy in the perfect crystal less that at its best place found at the core, each over the same cell without it, so that a positive value means attraction. The defect is defined by the atoms added and removed, and may take any shape. The main value has the Fermi level at the middle of each method's own gap, and on each side the charge that HSE06 makes stable there, among those found. The cores' own bands keep their filling.", "cell": "A periodic cell of 576 atoms, 15.4 Å long along the line, has two straight dislocations of opposite sign, joined by a ribbon of intrinsic stacking fault. Each lies 18 Å from the nearest other, and the cell was strained to cancel its mean stress, except along the line. One dislocation takes the defect.", "method": "Plane-wave PAW DFT in our DFT code, at 0 K, with no vibrations or spin–orbit coupling. Every run has a cutoff of 330 eV (the middle of its fade, and below the program's default for many elements) and Gaussian smearing of 0.01 eV. r²SCAN relaxed the structures, at its own lattice. The values in HSE06 and a dielectric-dependent r²SCAN hybrid (8.5% exact exchange, which is 1/ε∞ in r²SCAN) are single points on those. Each supercell's energy follows our DFT code's search for lower electronic states, magnetic ones included. The reference is a perfect supercell of 576 atoms with the same length along the line. Forces are under 0.02 eV/Å, at the k-point (¼, ¼, ¼). Charged cells have Kumagai and Oba's correction, with r²SCAN's static permittivity (a mean of 11.7), and the two cells are aligned by the potential at the atoms farthest from the cores. A charge counts only where our own test finds its carriers bound to the defect, and not spread through the cell or along a core. A carrier that only a hybrid's own relaxation would trap is missed.", "search": "At the core the learned potential PET-MAD made 79 relaxations, from unlike sites and from random leaps. At each charge of the main search another learned potential relaxed 59 starts. DFT relaxed 21 structures: the lowest of those and some sites picked for their strain or bonding, and at other charges its own lowest and some with a bond opened. The perfect crystal was searched likewise, with 6 in DFT.", "known_errors": "This kind of calculation missed its small check against measurements. In Si, r²SCAN binds neutral O 44% and neutral B 90% more strongly than measured, and neutral Au 53% more weakly, though measurements average over sites. A weaker check of sites, mostly against images of nitride alloys, passed with 9 of 10: in eight cases in GaN, AlN and diamond (four from one experiment) r²SCAN puts the solute on the observed side of the core, as its size alone would, and in GaN it picks the dislocation that gathers more Al, but not the one that gathers more Mg. Binding energies in other hosts, and the charge levels, are unchecked. In 15 repeats, a cell with 1.8 times the atoms changed r²SCAN's binding by 0.025 eV (3%) on average, and by up to 0.08 eV (20%) for a charged dopant in GaAs. In 5, a longer line changed it by 0.016 eV (1%) on average. In 29 random cases, two searches from different seeds, one twice as wide and neither with exchanges of atoms, gave main values within 0.05 eV in 25. For a vacancy and an interstitial in SiC they differed by 0.6 and 0.7 eV (19 and 66%). In 6 cases the energy at some charge differed by over 0.1 eV, so the other charges and the levels are less sure. On 67 bindings in 14 semiconductors, r²SCAN in VASP differed by 0.024 eV (2%) on average, and at most by 0.18 eV (43%), for Cu in InP. That leaves out five in which VASP ended in another spin state, and those in which it gave no value. In 58 tests of r²SCAN, PBEsol and RPBE on small cells, these settings gave forces within 0.5% of those at 600 eV with the default cores.", "charge": {"at_the_core": 1, "in_the_perfect_crystal": 2}, "binding_energy_eV": {"r²SCAN": 0.55, "HSE06": 0.41, "dielectric-dependent r²SCAN hybrid": 0.52}, "agreement": "All find attraction. They span 0.14 eV, or 28% of their mean size.", "by_charge": {"+2": {"r²SCAN at the core": "4 Si at 2.66–2.67 Å, 0.0 μB", "r²SCAN in the perfect crystal": "4 Si at 2.63 Å, 0.0 μB", "binding_eV": {"r²SCAN": 0.31, "HSE06": 0.27}}, "+1": {"r²SCAN at the core": "4 Si at 2.65–2.71 Å, 1.0 μB", "r²SCAN in the perfect crystal": "4 Si at 2.65–2.66 Å, 1.0 μB", "binding_eV": {"r²SCAN": 0.59, "HSE06": 0.6}}, "0": {"r²SCAN at the core": "3 Si at 2.53–2.74 Å, 0.0 μB", "r²SCAN in the perfect crystal": "4 Si at 2.67 Å, 0.0 μB", "binding_eV": {"r²SCAN": 0.86, "HSE06": 1.01}}, "−2": {"r²SCAN at the core": "leaves electrons in a band", "r²SCAN in the perfect crystal": "leaves electrons in a band"}}, "charge_levels": {"about": "Transitions between the charges that count, in eV above the perfect crystal's valence edge, so with no shallow, hydrogen-like ones. HSE06 has only the charges that r²SCAN makes stable in or near its gap, at the core or in the crystal. The core's are given only within the window in which the clean core stays neutral, as judged by the clean array's bands and by opening a bond to trap two carriers.", "r²SCAN": {"crystal's_gap": 0.77, "in_the_perfect_crystal": {"+2/+1": 0.42, "+1/0": 0.67}, "window": [0.14, 0.73], "at_the_core": {"+1/0": 0.4}, "binding_eV_with_the_Fermi_level_at_the_window's_ends": [0.31, 0.86]}, "HSE06": {"crystal's_gap": 1.15, "in_the_perfect_crystal": {"+2/+1": 0.76, "+1/0": 1.03}, "window": [0.16, 1.11], "at_the_core": {"+2/+1": 0.44, "+1/0": 0.62}, "binding_eV_with_the_Fermi_level_at_the_window's_ends": [0.27, 1.01]}}, "by_place": {"about": "r²SCAN's binding at each unlike place that it relaxed, with the charge 0 there and in the perfect crystal.", "columns": ["x from the core's middle (Å)", "y", "the clean site's volume (% over the crystal's)", "nearest atoms", "binding (eV)"], "rows": [[1.1, -0.4, 8.2, "3 Si at 2.53–2.74 Å", 0.86], [1.8, 0.0, 8.2, "4 Si at 2.65–2.72 Å", 0.71], [-0.4, -3.3, 3.7, "4 Si at 2.58–2.82 Å", 0.69], [0.0, 0.8, 1.9, "3 Si at 2.52–2.60 Å", 0.68], [-1.7, 0.0, 8.3, "4 Si at 2.62–2.72 Å", 0.68], [0.0, 0.7, 1.1, "4 Si at 2.54–2.79 Å", 0.46], [0.1, 0.8, 1.9, "4 Si at 2.54–2.80 Å", 0.41], [-9.5, -8.8, 0.1, "4 Si at 2.65–2.69 Å", 0.05, "between the dislocations"], [-1.1, 3.9, -5.0, "4 Si at 2.57–2.65 Å", 0.03]]}, "structures_in_r²SCAN": {"about": "Of the main states. Atoms are given in Å from the guest, with z along the line, and at the core y normal to {111}. The crystal's nearest neighbours are 2.36 Å apart. A Löwdin charge depends on its basis, and suits only a comparison of the two places.", "clean_core": {"period_ang": 7.7, "in_7.70_ang_of_line": {"rings_of_3_4_5_or_7_atoms": {"5": 3}, "atoms_without_their_four_usual_neighbours": {}}, "shortest_and_longest_bonds_ang": {"Si–Si": [2.31, 2.46]}, "least_and_greatest_bond_angle_deg": [90, 126]}, "at_the_core": {"ang_from_the_core's_middle": 1.8, "side": "level with its middle", "clean_site's_Voronoi_volume_percent_over_the_crystal's": 8.2, "clean_site's_neighbours": {"Si": 4}, "electron's_potential_energy_at_the_clean_site_over_the_far_atoms'_eV": -0.14, "nearest_atoms": "4 Si at 2.65–2.71 Å", "ang_off_its_site": 0.23, "host_atoms_that_moved_over_0.3_bonds": 0, "Lowdin_charge_e": 0.32, "moment_added_to_the_cell_muB": 1.0, "guest's_Hirshfeld_moment_muB": 0.09, "charge_correction_eV": 0.06, "atoms": ["Te 0.00 0.00 0.00", "Si -0.10 -2.63 -0.33", "Si 1.45 0.75 2.12", "Si 1.53 0.75 -2.07", "Si -2.04 1.03 1.46", "Si -1.80 3.19 0.60", "Si 1.06 -3.26 1.64", "Si 1.51 3.08 -1.68", "Si 0.32 -0.13 -3.87", "Si 0.42 3.86 0.31", "Si 0.23 -0.11 3.93", "Si -3.93 -0.11 0.88", "Si -2.41 -3.18 -0.67", "Si 3.58 -0.13 1.88", "Si 1.51 3.12 2.22", "Si 1.08 -3.26 -2.27", "Si 3.64 -0.15 -1.96"]}, "in_the_perfect_crystal": {"nearest_atoms": "4 Si at 2.63 Å", "ang_off_its_site": 0.0, "host_atoms_that_moved_over_0.3_bonds": 0, "Lowdin_charge_e": 0.43, "moment_added_to_the_cell_muB": 0.0, "charge_correction_eV": 0.26, "atoms": ["Te 0.00 0.00 0.00", "Si 1.24 -0.88 2.14", "Si 1.24 -0.88 -2.14", "Si 0.00 2.63 0.00", "Si -2.48 -0.88 0.00", "Si -0.03 0.02 -3.91", "Si -0.03 0.02 3.91", "Si 3.40 0.02 -1.93", "Si 3.40 0.02 1.93", "Si 2.28 3.18 0.00", "Si -3.38 0.02 1.97", "Si -3.38 0.02 -1.97", "Si -1.14 3.18 -1.97", "Si -1.14 3.18 1.97", "Si 1.12 -3.21 1.93", "Si 1.12 -3.21 -1.93", "Si -2.24 -3.21 0.00"]}}, "run_times": ["r²SCAN relaxation of the host alone in the dipole's cell, with a search for lower electronic states, in our DFT code (576 atoms): 293 s on 32 vCPUs (AMD EPYC).", "a search of a defect's sites and shapes, with the learned potential PET-MAD, 2 runs (576 atoms): 173 to 270 s each on 16 vCPUs (AMD EPYC, Intel Xeon).", "r²SCAN relaxation of the defect in the dipole's cell, with a search for lower electronic states, in our DFT code, 21 runs (576 atoms): 403 to 3,710 s each on 32 vCPUs (AMD EPYC, Intel Xeon).", "relaxations with a learned potential, and not DFT, 8 runs (576 atoms): 3 to 10 s each on one shared H100.", "HSE06 single point of the defect in the dipole's cell, with a search for lower electronic states, in our DFT code, 3 runs (576 atoms): 50 to 55 s each on one H100.", "HSE06 single point of the host alone in the dipole's cell, with a search for lower electronic states, in our DFT code (576 atoms): 46 s on one H100.", "r²SCAN relaxation of carriers that the clean core traps, in the dipole's cell, with a search for lower electronic states, in our DFT code, 2 runs (576 atoms): 335 to 360 s each on 32 vCPUs (AMD EPYC).", "dielectric-dependent r²SCAN hybrid single point of the defect in the dipole's cell, with a search for lower electronic states, in our DFT code (576 atoms): 72 s on one H100.", "dielectric-dependent r²SCAN hybrid single point of the host alone in the dipole's cell, with a search for lower electronic states, in our DFT code (576 atoms): 57 s on one H200.", "r²SCAN relaxation of the host alone in the perfect supercell, with a search for lower electronic states, in our DFT code (576 atoms): 321 s on 32 vCPUs (AMD EPYC).", "r²SCAN relaxation of the defect in the perfect supercell, with a search for lower electronic states, in our DFT code, 6 runs (576 atoms): 379 to 2,189 s each on 32 vCPUs (AMD EPYC).", "HSE06 single point of the defect in the perfect supercell, with a search for lower electronic states, in our DFT code, 3 runs (576 atoms): 44 to 50 s each on one H200.", "HSE06 single point of the host alone in the perfect supercell, with a search for lower electronic states, in our DFT code (576 atoms): 47 s on one H100.", "dielectric-dependent r²SCAN hybrid single point of the defect in the perfect supercell, with a search for lower electronic states, in our DFT code (576 atoms): 62 s on one H200.", "dielectric-dependent r²SCAN hybrid single point of the host alone in the perfect supercell, with a search for lower electronic states, in our DFT code (576 atoms): 56 s on one H200."]}